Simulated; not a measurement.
{"formula": "La2Ir3Al9", "space_group": "C2/c", "property": "Bader charges", "method": {"name": "r²SCAN, with Bader's analysis of the density", "program": "our DFT code", "known_error": "In our tests on over 100 crystals, our DFT code's and VASP's mean charges of an element differed by 0.01 e in the median, and by about 0.3 e at most, in perchlorates, where our DFT code's match a calculation with all the electrons."}, "notes": ["Sites are numbered by element in the order of the structure's list, and are given only where an element's atoms differ by 0.05 e or more.", "A Bader charge is not an oxidation state: in a salt it's usually smaller, and in an alloy it also counts how the atoms share the space.", "Our own script averages the atoms' charges, and gives any maximum of the density on a bond between two like atoms of a non-metal or metalloid to those atoms.", "Electrons between the atoms, as in an electride, count as an atom's unless the density has a maximum there.", "The values leave out spin–orbit coupling."], "structure": {"cell": {"a": 13.29, "b": 7.614, "c": 10.646, "beta": 114.72}, "sites": [["La", "8f", 0.1684, 0.0833, 0.2491], ["Ir", "4c", 0.25, 0.25, 0], ["Ir", "8f", 0.0852, 0.2443, 0.5007], ["Al", "4e", 0, 0.3749, 0.25], ["Al", "8f", 0.0599, 0.0872, 0.9283], ["Al", "8f", 0.0973, 0.4166, 0.0456], ["Al", "8f", 0.1018, 0.3181, 0.7478], ["Al", "8f", 0.2243, 0.4185, 0.432]], "relaxed_in": "r²SCAN", "starting_structure": "a calculated one from the Alexandria database"}, "values": {"mean_charges_e": {"La": 1.27, "Ir": -4.7, "Al": 1.29}, "charges_of_unlike_sites_e": {"Ir1": -4.74, "Ir2": -4.69, "Al1": 0.9, "Al2": 1.4, "Al3": 1.59, "Al4": 0.95, "Al5": 1.39}, "mean_basin_volumes_Å3": {"La": 20.9, "Ir": 37.5, "Al": 10.0}}, "ground_state": {"method": "r²SCAN", "program": "our DFT code", "energy_above_hull_meV_per_atom": 0, "magnetic_order": "none"}, "run_times": {"this_property": ["Our DFT code, r²SCAN single point with Bader charges (28 atoms, 196 k-points): 72 s on 16 vCPUs (Intel Xeon)."]}}